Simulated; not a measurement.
{"formula": "CuGa3P2Se2", "space_group": "P-4m2", "property": "Bader charges", "method": {"name": "r²SCAN, with Bader's analysis of the density", "program": "our DFT code", "known_error": "In our tests on over 100 crystals, our DFT code's and VASP's mean charges of an element differed by 0.01 e in the median, and by about 0.3 e at most, in perchlorates, where our DFT code's match a calculation with all the electrons."}, "notes": ["Sites are numbered by element in the order of the structure's list, and are given only where an element's atoms differ by 0.05 e or more.", "A Bader charge is not an oxidation state: in a salt it's usually smaller, and in an alloy it also counts how the atoms share the space.", "Our own script averages the atoms' charges, and gives any maximum of the density on a bond between two like atoms of a non-metal or metalloid to those atoms.", "The remaining notes are on the crystal's structure and ground state.", "r²SCAN puts Cu's and Ag's filled d levels too high, so such a compound's gap is typically 0.6 to 1.1 eV too narrow, and can close."], "structure": {"cell": {"a": 3.884, "c": 11.142}, "sites": [["Cu", "1a", 0, 0, 0], ["Ga", "1d", 0, 0, 0.5], ["Ga", "2f", 0.5, 0.5, 0.2578], ["P", "2g", 0, 0.5, 0.3783], ["Se", "2g", 0, 0.5, 0.8745]], "relaxed_in": "r²SCAN", "starting_structure": "a calculated one, made by putting other elements into a structure from the Materials Project or the Crystallography Open Database and relaxing it with the learned potential PET-OMat"}, "values": {"mean_charges_e": {"Cu": 0.41, "Ga": 0.96, "P": -0.9, "Se": -0.75}, "charges_of_unlike_sites_e": {"Ga1": 0.9, "Ga2": 0.99}, "mean_basin_volumes_Å3": {"Cu": 15.0, "Ga": 14.8, "P": 26.0, "Se": 28.3}}, "ground_state": {"method": "r²SCAN", "program": "our DFT code", "energy_above_hull_meV_per_atom": 8, "magnetic_order": "none"}, "run_times": {"this_property": ["Our DFT code, r²SCAN single point with Bader charges (8 atoms, 256 k-points): 9 s on 4 vCPUs (AMD EPYC)."]}}